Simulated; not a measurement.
{"formula": "YNb2Mn9", "space_group": "C2/m", "property": "electric field gradients and quadrupole couplings", "method": {"name": "r²SCAN", "program": "dft", "known_error": "In our tests on 74 crystals, none a known magnet or with a U, 83 quadrupole couplings lay typically 10% from the measured ones, but small ones can be far off, and in four salts with nearly degenerate d orbitals Fe's Mössbauer splittings were mostly 1.6 to 3 times too large."}, "notes": ["The gradients are for atoms at rest. Vzz is the tensor's principal value of largest size. A coupling is the size of eQVzz/h, for the isotope's tabulated quadrupole moment Q (Stone, IAEA, INDC(NDS)-0833, 2021). A site's number counts its element's sites in the structure's order.", "The gradients are those of the magnetic state, whose order, uneven filling of the orbitals or slight distortion can give a site a gradient or an asymmetry that the structure's symmetry forbids. Where it makes a site's atoms differ, the largest is given. An NQR line leaves out the hyperfine field of that order, which would split it.", "The remaining notes are on the crystal's structure and ground state.", "r²SCAN can give a metal moments that are too large, or that the real one lacks, and can choose the wrong order.", "r²SCAN's large moments on Mn made several metals' volumes over 5% too large in our tests."], "caution": "Some of these results are doubtful; see the notes after them.", "values": {"sites": {"Y": {"Vzz_1e21_V_per_m2": 1.11, "asymmetry": 0.76}, "Nb": {"Vzz_1e21_V_per_m2": -2.09, "asymmetry": 0.91, "Vzz_axis": "towards a neighbouring Mn", "isotope": "93Nb", "quadrupole_coupling_size_MHz": 16.2, "highest_NQR_line_MHz": 2.5}, "Mn1": {"Vzz_1e21_V_per_m2": -3.73, "asymmetry": 0.37, "isotope": "55Mn", "quadrupole_coupling_size_MHz": 29.8, "highest_NQR_line_MHz": 8.71}, "Mn2": {"Vzz_1e21_V_per_m2": -4.47, "asymmetry": 0.17, "isotope": "55Mn", "quadrupole_coupling_size_MHz": 35.6, "highest_NQR_line_MHz": 10.6}, "Mn3": {"Vzz_1e21_V_per_m2": -2.11, "asymmetry": 0.58, "isotope": "55Mn", "quadrupole_coupling_size_MHz": 16.9, "highest_NQR_line_MHz": 4.78}, "Mn4": {"Vzz_1e21_V_per_m2": 1.95, "asymmetry": 0.15, "isotope": "55Mn", "quadrupole_coupling_size_MHz": 15.6, "highest_NQR_line_MHz": 4.65}}}, "structure": {"cell": {"a": 8.852, "b": 5.183, "c": 8.761, "beta": 109.98}, "sites": [["Y", "2a", 0, 0, 0], ["Nb", "4i", 0.1295, 0, 0.4289], ["Mn", "2d", 0, 0.5, 0.5], ["Mn", "4i", 0.3373, 0, 0.0122], ["Mn", "4i", 0.4058, 0, 0.731], ["Mn", "8j", 0.1705, 0.2476, 0.7405]], "relaxed_in": "r²SCAN", "starting_structure": "a calculated one from the Alexandria database"}, "ground_state": {"method": "r²SCAN", "program": "dft", "energy_above_hull_meV_per_atom": 50, "magnetic_order": "antiferromagnetic"}, "notes_on_the_results": {"notes": ["By Löwdin's projections, Nb's d orbitals hold 4.50 electrons, and dxy + dx²−y² − (dxz + dyz)/2 − dz² is −0.02, with z along the axis of Vzz. These counts move charge from anions to cations, so they compare only between sites with like neighbours, and to about 0.03 electron. A positive imbalance makes Vzz more positive, but uneven p orbitals, which aren't counted, often outweigh it.", "At Y, Mn1, Mn2, Mn3 and Mn4, a coarser mesh of k-points may change the gradient by up to a quarter, or by 0.04 × 10²¹ V/m² where it is small.", "Where the asymmetry is near 1, Vzz's sign and axis say little.", "The remaining notes are on the crystal's structure and ground state.", "The crystal's relaxation began in space group R-3m with 12 atoms in the primitive cell, and didn't keep that symmetry."]}, "run_times": {"this_property": ["r²SCAN single point with electric field gradients, 2 runs (24 atoms, spin-polarised): 82 s (240 k-points) and 2.7 min (576 k-points) on 16 vCPUs (AMD EPYC).", "r²SCAN single point (24 atoms, 240 k-points, spin-polarised): 98 s on 16 vCPUs (AMD EPYC).", "Together these used 91 vCPU-minutes."]}}